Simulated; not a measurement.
{"formula": "Li6Au5Cd", "space_group": "Immm", "property": "optical response and colour of a metal", "method": {"name": "r²SCAN", "program": "dft", "known_error": "In our tests on 21 metals, its reflectance near 633 nm missed the measured one by 4 percentage points in the median, but by 19 to 28 in copper, TiN and AuAl₂, and in an earlier test by 38 in VN."}, "notes": ["The spectrum is that of independent particles, without local fields or spin–orbit coupling. The free electrons' damping isn't calculated, but taken as 0.1 eV. The transitions between bands are smeared by 0.1 eV, and their lifetimes, which would smooth peaks and dips, are left out.", "A reflectance is a flat surface's at normal incidence, and the colour is that of its mirror reflection in daylight. They and ε are means over polarisations. The film is free-standing and has that mean ε, and the sunlight is AM1.5G. The sphere is far smaller than the wavelength, and a value for a range is a mean over photon energy.", "r²SCAN puts the filled d bands of Au too high, so any transitions from them begin too low, in a true metal by some tenths of an eV.", "The lowest plasmon is taken as the first energy at which ε₁ rises through zero with an ε₂ under 2, or under 5 if that zero is sharp. The strongest peak of energy loss can lie far higher."], "values": {"unscreened_plasma_energy_of_free_electrons_eV": 7.07, "least_unscreened_plasma_energy_over_polarisations_eV": 6.65, "polarisation_of_plasmon_and_onset": "none, as they are those of the mean ε", "lowest_plasmon_eV": 7.46, "interband_onset_eV": null, "reflectance_percent": {"450 nm": 81, "550 nm": 82, "633 nm": 79, "650 nm": 79}, "permittivity_at_633_nm": {"ε1": -23, "ε2": 18}, "interband_ε2": {"0.5 eV": 55, "0.75 eV": 26, "1 eV": 21, "1.25 eV": 23, "1.5 eV": 28, "2 eV": 16, "3 eV": 4.1, "5 eV": 2.8}, "plasmonic_quality_−ε1/ε2_at_633_nm": 1.3, "colour_CIELAB": {"L*": 92, "a*": -1, "b*": 1, "C*": 2}, "sunlight_absorbed_by_an_opaque_piece_percent": 20, "daylight_through_a_10_nm_film_percent": 24, "width_of_hyperbolic_range_eV": 0.0, "absorption_of_a_small_sphere_in_water_um2_per_um3": {"400 to 700 nm": 13, "700 to 1350 nm": 3.2}, "mean_interband_ε2_from_800_to_2500_nm": 27}, "structure": {"cell": {"a": 4.364, "b": 6.365, "c": 13.068}, "sites": [["Li", "4g", 0, 0.2304, 0], ["Li", "8l", 0, 0.2602, 0.3277], ["Au", "2b", 0, 0.5, 0.5], ["Au", "4i", 0, 0, 0.1697], ["Au", "4j", 0.5, 0, 0.3407], ["Cd", "2c", 0.5, 0.5, 0]], "relaxed_in": "r²SCAN", "starting_structure": "a calculated one from the Alexandria database"}, "ground_state": {"method": "r²SCAN", "program": "dft", "energy_above_hull_meV_per_atom": 4, "magnetic_order": "none"}, "notes_on_the_results": {"notes": ["The free electrons' plasma energy is 7.07 eV (7.2 along a, 6.6 along b and 7.3 along c). With the transitions between bands, the lowest plasmon lies at 7.46 eV, where the mean ε₁ rises through zero and ε₂, with the free electrons' part, is 1.5. By axis, the lowest plasmons are: 7.47 eV along a, 7.42 eV along b and 7.49 eV along c.", "Up to 8 eV, the mean ε₂ of the transitions between bands has a local peak of 28 at 1.5 eV. It is already over 1 at 0.3 eV, the lowest energy that is looked at, so no onset is given. A clear window, in which it stays under 1 just above the plasmon, is looked for only where the plasmon lies under 5 eV.", "At 633 nm, by axis, ε is −25 + 15i along a, −18 + 23i along b and −26 + 15i along c. Depending on the polarisation, it reflects 83% along a, 73% along b and 83% along c, a contrast of 10 points.", "Between 0.5 and 5 eV, a small sphere of it in water absorbs with its most prominent peak at 4.06 eV, where its cross-section for each volume is 155 μm² per μm³ and ε is −3.4 + 2.6i for the polarisation that absorbs most. The sphere's plasmon needs ε₁ near −3.5 and a small ε₂.", "From 7.42 eV to 7.49 eV, ε₁ is negative for one polarisation and positive for another. But to count as hyperbolic it has to be larger in size than ε₂ in both, and no such range is 0.05 eV wide. Within that stretch it comes nearest at 7.46 eV, where ε is 0.00 + 1.4i along a, 0.04 + 1.5i along b and −0.03 + 1.4i along c."]}, "run_times": {"this_property": ["r²SCAN single point with independent-particle optics (12 atoms, 320 k-points, 160-point k-mesh for the optics, 126 bands, k·p interpolation between the k-points): 2.9 min on 4 vCPUs (Intel Xeon)."]}}